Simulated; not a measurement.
{"formula": "CdC10N2H8I2", "space_group": "Cmmm", "property": "Seebeck coefficient against doping and temperature", "of": {"carriers": "electrons"}, "method": {"name": "Boltzmann equation at a constant relaxation time, on r²SCAN's bands with spin–orbit coupling and without rVV10", "program": "The DFT code and BoltzTraP2 26.3.1", "known_error": "In our only tests with gaps over 1 eV in r²SCAN, on three oxides and TiCoSb, whose gaps reach 2.2 eV, it fell short of all 14 measured coefficients, typically by a third."}, "notes": ["BoltzTraP2 interpolated the bands from 188 k-points that symmetry leaves distinct, and misses further points near the edges by about 1 meV.", "Each mass is that of one parabolic band with as many electrons and the same conductivity or Seebeck coefficient.", "While one sign of carrier conducts, the coefficient depends on how the relaxation time changes with energy, and not on its length. The second set of values has scattering in proportion to the density of states, which in doped crystals missed measurements by more, nearly always falling short, and sometimes had the wrong sign.", "The highest power factor is sought among the dopings of 10¹⁷ to 10²¹ per cm³ that give the coefficient the carriers' own sign, and leave the Fermi level within 0.5 eV of the gap.", "Doping only moves the Fermi level in the static crystal's bands, which is crude at 10²¹ per cm³. Phonon drag and polarons are left out, and whether the crystal can be so doped or so heated isn't calculated.", "The remaining notes are on the crystal's structure and ground state.", "The gap in r²SCAN+rVV10 is typically 20 to 30% too narrow, by our tests.", "With spin–orbit coupling a gap in r²SCAN+rVV10 is usually too narrow, so it needn't be nearer the real one than the gap without."], "caution": "Some of these results are doubtful; see the notes after them.", "values": {"net_doping_per_cm3": [1e+18, 1e+19, 1e+20, 1e+21], "seebeck_coefficient_microvolt_per_K": {"300 K": [-658, -460, -265, -85], "600 K": [-718, -520, -322, -123], "900 K": [-740, -542, -344, -139]}, "seebeck_coefficient_with_scattering_by_density_of_states_microvolt_per_K": {"300 K": [-618, -421, -233, -110], "600 K": [-726, -528, -332, -147], "900 K": [-756, -558, -360, -158]}, "seebeck_coefficient_by_axis_microvolt_per_K": {"a": {"300 K": [-598, -399, -199, 11], "600 K": [-650, -452, -253, -59], "900 K": [-694, -495, -298, -116]}, "b": {"300 K": [-597, -398, -198, 26], "600 K": [-637, -438, -238, -16], "900 K": [-661, -462, -262, -48]}, "c": {"300 K": [-681, -483, -288, -98], "600 K": [-732, -534, -335, -130], "900 K": [-749, -551, -351, -144]}}, "conductivity_over_relaxation_time_1e18_per_ohm_m_s": {"300 K": [0.0059, 0.059, 0.57, 4.4], "600 K": [0.0046, 0.046, 0.46, 4.0], "900 K": [0.0041, 0.041, 0.41, 3.7]}, "conductivity_over_relaxation_time_by_axis_1e18_per_ohm_m_s": {"a": {"300 K": [0.0016, 0.016, 0.14, 0.47], "600 K": [0.00072, 0.0072, 0.067, 0.36], "900 K": [0.00048, 0.0048, 0.046, 0.31]}, "b": {"300 K": [0.0032, 0.032, 0.29, 0.92], "600 K": [0.0014, 0.014, 0.13, 0.6], "900 K": [0.00085, 0.0084, 0.08, 0.44]}, "c": {"300 K": [0.013, 0.13, 1.3, 12], "600 K": [0.012, 0.12, 1.2, 11], "900 K": [0.011, 0.11, 1.1, 10]}}, "undoped_seebeck_coefficient_microvolt_per_K": {"900 K": 780}, "undoped_seebeck_coefficient_with_scattering_by_density_of_states_microvolt_per_K": {"900 K": 977}, "undoped_seebeck_coefficient_by_axis_microvolt_per_K": {"a": {"900 K": -117}, "b": {"900 K": -126}, "c": {"900 K": 806}}, "undoped_conductivity_over_relaxation_time_1e18_per_ohm_m_s": {"900 K": 0.00019}, "undoped_conductivity_over_relaxation_time_by_axis_1e18_per_ohm_m_s": {"a": {"900 K": 5.9e-06}, "b": {"900 K": 1e-05}, "c": {"900 K": 0.00055}}, "undoped_carriers_of_each_sign_per_cm3": {"900 K": 6500000000000000.0}, "fermi_level_above_the_conduction_band_bottom_eV": {"300 K": [-0.14, -0.08, -0.02, 0.07], "600 K": [-0.33, -0.21, -0.09, 0.06], "900 K": [-0.53, -0.35, -0.17, 0.04]}, "conductivity_mass_in_electron_masses": {"300 K": [4.8, 4.8, 5.0, 6.4], "600 K": [6.1, 6.1, 6.2, 7.0], "900 K": [6.9, 6.9, 7.0, 7.6]}, "seebeck_mass_in_electron_masses": {"300 K": [3.6, 3.6, 3.6, 3.0], "600 K": [2.9, 2.9, 2.8, 2.3], "900 K": [2.3, 2.3, 2.2, 1.8]}, "highest_power_factor_over_relaxation_time_1e10_W_per_m_K2_s": {"300 K": 4.9, "600 K": 7.2, "900 K": 8.0}, "doping_at_that_power_factor_per_cm3": {"300 K": 3e+20, "600 K": 5e+20, "900 K": 6e+20}, "seebeck_coefficient_at_that_power_factor_microvolt_per_K": {"300 K": -172, "600 K": -186, "900 K": -192}, "gap_of_these_bands_eV": 1.78}, "structure": {"cell": {"a": 11.78, "b": 13.044, "c": 4.134}, "sites": [["N", "4g", 0.1993, 0, 0], ["H", "8p", 0.0841, 0.3344, 0], ["H", "8p", 0.2077, 0.1576, 0], ["Cd", "2a", 0, 0, 0], ["C", "4g", 0.4373, 0, 0], ["C", "8p", 0.1249, 0.4087, 0], ["C", "8p", 0.2422, 0.4122, 0], ["I", "4j", 0, 0.1659, 0.5]], "relaxed_in": "r²SCAN+rVV10", "starting_structure": "a measured one from the Crystallography Open Database"}, "ground_state": {"method": "r²SCAN+rVV10", "program": "dft", "energy_above_hull_meV_per_atom": 194, "magnetic_order": "none"}, "notes_on_the_results": {"notes": ["The bands have a gap of 1.78 eV, against a gap of 1.88 eV without spin–orbit coupling.", "Within 0.3 eV of their bottom, the conduction bands have minima at the zone-boundary point k = (0, 1, 0.5) (one valley). Here k is in the reciprocal axes of the conventional cell. Valleys with a barrier of under 15 meV between them count as one.", "The undoped values hang on the gap, and the coefficient above all on the assumption that electrons and holes have the same relaxation time. At 900 K they hold only for a perfect crystal, since a real one's defects can outnumber so few carriers. At 900 K the coefficient can be tens of μV/K off, since the sums count no state over 18 kT from the Fermi level. At 300 and 600 K the gap is too wide for the sums to give them.", "The values without an axis are for grains of all orientations side by side. It can conduct under 5% as well along a and along b as it does at best, so the coefficient there is of little use."]}, "run_times": {"this_property": ["r²SCAN single point (23 atoms, 40 k-points): 12 s on 4 vCPUs (AMD EPYC).", "r²SCAN single point (23 atoms, 150 k-points): 7 s on 16 vCPUs (AMD EPYC).", "r²SCAN single point with band energies, 2 runs (23 atoms, 40 k-points): 7 s (bands at 53 k-points) and 7 s (bands at 28 k-points) on 16 vCPUs (AMD EPYC).", "r²SCAN single point with band energies (23 atoms, 40 k-points, bands at 14 k-points): 15 s on 4 vCPUs (AMD EPYC).", "r²SCAN+SOC single point with band energies, 3 runs (23 atoms, 40 k-points): from 40 s (bands at 36 k-points) to 84 s (bands at 115 k-points) on 16 vCPUs (Intel Xeon), summing to 2.9 min.", "BoltzTraP2, band interpolation and Boltzmann transport (23 atoms, 6 bands, 188 irreducible k-points): 3 s on 4 vCPUs (Intel Xeon).", "BoltzTraP2, band interpolation and search for valleys (23 atoms, 6 bands, 188 irreducible k-points): 2 s on 4 vCPUs (Intel Xeon).", "Together these used 54 vCPU-minutes."]}}